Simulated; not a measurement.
{"formula": "LiEuPSe4", "space_group": "Ama2", "property": "an insulator's onset of absorption, refractive index and limiting solar efficiency", "method": {"name": "an absorption spectrum, starting from the crystal as relaxed in r²SCAN+rVV10", "program": "dft", "settings": {"gap": "HSE06", "wavelength": 589, "thickness": 500}, "run_in": "r²SCAN+rVV10", "in_general": "Direct transitions are summed as independent particles, usually on r²SCAN's bands, and all are moved by one shift, to the chosen method's least direct gap. Excitons, local fields, phonons and spin–orbit coupling are left out. Abbe numbers are typically a quarter too high, and absorption near the edge is often only half the measured. The DFT code gives the shifted dielectric function and the gap's transitions, from few k-points, since it interpolates by k·p theory. Our own scripts work out the absorption, indices, Kane energy and a film's limiting efficiency under NREL's ASTM G173 spectrum."}, "values": {"photon_energy_at_which_absorption_reaches_1_per_μm_in_eV": null, "height_of_the_onset_of_absorption_above_the_band_gap_in_eV": null, "Kane_energy_of_the_transition_across_the_least_direct_gap_in_eV": null, "spread_of_the_onset_of_absorption_between_polarisations_in_eV": null, "absorption_coefficient_at_589_nm_in_per_μm": null, "limiting_solar_efficiency_of_a_film_500_nm_thick_in_%": null, "refractive_index_at_589_nm": null, "refractive_index_at_589_nm_if_that_lies_below_the_direct_gap": null, "long-wave_refractive_index_by_independent_particles": null, "electronic_permittivity_by_independent_particles": null, "birefringence_at_589_nm": null, "birefringence_at_589_nm_if_that_lies_below_the_direct_gap": null, "long-wave_birefringence_by_independent_particles": null, "Abbe_number": null}, "structure": {"cell": {"a": 9.756, "b": 9.84, "c": 7.331}, "sites": [["Li", "4a", 0, 0, 0], ["Eu", "4a", 0, 0, 0.4737], ["P", "4b", 0.25, 0.2097, 0.9842], ["Se", "4b", 0.25, 0.0231, 0.1605], ["Se", "4b", 0.25, 0.3909, 0.1619], ["Se", "8c", 0.0594, 0.209, 0.8175]], "relaxed_in": "r²SCAN+rVV10", "starting_structure": "a calculated one from the Materials Project"}, "notes_on_the_results": {"notes": ["Optical spectrum by independent particles, in the DFT code with r²SCAN+rVV10, without excitons, local fields, phonons or spin–orbit coupling. Every transition is moved up by 1.25 eV, which makes the least direct gap the same as in HSE06, 1.37 eV. That is also its band gap.", "The transition across r²SCAN+rVV10's least direct gap is forbidden or nearly so: its Kane energy 2|p|²/m is under 0.01 eV. The first one at that point whose mean Kane energy is 1 eV or more lies 2.61 eV higher.", "Averaged over polarisations, absorption reaches 1 per μm (10⁴ cm⁻¹) at 1.43 eV, which is 0.06 eV above the band gap of 1.37 eV, and 10 per μm at 1.58 eV. At 589 nm (2.10 eV) it is 8.6 per μm.", "The polarisations' onsets lie close together: their spread, from where one reaches 1 per μm to where all do, is 0.07 eV.", "Up to 8 eV, the mean ε₂ has peaks of 4.4 at 1.7 eV, 2.7 at 2.2 eV and 9.4 at 6.6 eV.", "With the ions held, the mean permittivity is 6.68 in the static limit, for a long-wave index of 2.58 and a birefringence of 0.158. At 589 nm the mean refractive index is 2.58 (2.75 along a, 2.52 along b and 2.47 along c), with a birefringence of 0.279. That photon's energy lies above the direct gap, so the index there is the real part of a complex one, and can change fast with the wavelength. The mean index doesn't rise from 656 nm to 486, where it is 2.37 and 2.25, so it has no Abbe number.", "Sunlight (AM1.5G) offers 34.0 mA/cm² above the band gap of 1.37 eV, of which a film 500 nm thick on a mirror, with no reflection at its front, absorbs 31.7. With only the radiative loss of a perfect absorber with that gap, the film's efficiency would be 31.3%.", "The shift exceeds the gap that it corrects, so the strength of the absorption near the edge is uncertain. In a magnet one shift for all transitions is crude, and those within an ion's own shell, which colour many such crystals, are missing. Local fields, which are strong in a molecule or a molecular ion, would lower the index most along its bonds, and can halve the birefringence. r²SCAN+rVV10 misplaces the f levels of Eu, so the transitions from or to them are unreliable.", "The unshifted direct gap is under 0.15 eV. The dipoles grow as one over that gap, and a shift doesn't shrink them, so the absorption near the edge can be far too high. These values therefore don't count as results."]}, "run_times": {"this_calculation": ["HSE06 single point with band energies (28 atoms, 12 k-points, bands at 7 k-points, spin-polarised): 2.6 min on 32 vCPUs (Intel Xeon).", "r²SCAN+rVV10 single point with independent-particle optics, 2 runs (28 atoms, 128 k-points, spin-polarised): 3.6 min (1 k-point for the optics, 83 empty bands) and 73 min (176 empty bands) on 16 vCPUs (AMD EPYC).", "Together these used 22 vCPU-hours."]}}